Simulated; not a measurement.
{"formula": "CoCl2", "space_group": "R-3m", "property": "relaxed structure and ground state", "method": {"name": "r²SCAN+U+rVV10 (U = 2.3 eV on Co)", "program": "dft", "in_general": "The crystal is relaxed with density functional theory in a plane-wave PAW code, using r²SCAN+U+rVV10, with spin. That is r²SCAN, a meta-GGA functional, with the nonlocal rVV10 term for dispersion forces and Dudarev's U of 1.4 eV on Ti, 1 eV on V, 1 eV on Cr, 1.7 eV on Mn, 2.5 eV on Fe, 2.3 eV on Co, 2.4 eV on Ni, 2.7 eV on Mo and 3 eV on W. DFT starts from a learned potential's guess (PET-MAD or PET-OMat) where that lies near the starting structure, and from the starting structure too where the guess goes far. A few collinear magnetic orders are tried wherever a moment survives, and the relaxation keeps the starting symmetry unless such an order, or an order of the orbitals, lowers it. All this is at 0 K, for perfectly ordered crystals, without zero-point energy or spin–orbit coupling. Each U acts on the metal's d orbitals, made orthogonal to its neighbours' orbitals. Shinagawa et al. fitted the values to oxides' enthalpies and cathodes' voltages (2026, arXiv:2611.35542), and we refitted V's and Fe's to measured enthalpies, since theirs act on other orbitals and are too strong on these. With a U the d electrons can settle in several states. So where a magnetic ion's electrons have a choice of orbitals, or a magnet has little or no gap, the DFT code searches for the lowest state within the cell. Where its orbitals have less symmetry than the crystal, the atoms are free to follow. Bonding puts some charge into orbitals that are formally empty, most often under 0.4 of an electron for each orbital and spin, but up to about 0.75 in those that point at the anions around trivalent or tetravalent Mn or Ni. So a d shell's printed occupations add up to more than its ion's count, by about 0.3 for a divalent ion in an oxide, 1 for a trivalent one, 2 for a tetravalent one, and 2 to 4.5 where it is formally empty.", "caveats": ["The reference energies of O₂, F₂, Cl₂ and each metal with a U, and most values of U, were fitted to measured formation enthalpies, which may have included this crystal's."]}, "caution": "Some of these results are doubtful; see the notes after them.", "values": {"volume_Å3_per_atom": 20.88, "density_g_per_cm3": 3.44, "formation_energy_eV_per_atom": -1.06, "band_gap_eV": 3.16, "least_direct_gap_eV": 3.21, "magnetic_order": "antiferromagnetic", "net_spin_moment_μB_per_formula_unit": 0.0, "largest_atomic_spin_moment_μB": 2.67}, "structure": {"cell": {"a": 3.555, "c": 17.177}, "sites": [["Co", "3a", 0, 0, 0], ["Cl", "6c", 0, 0, 0.2559]], "relaxed_in": "r²SCAN+U+rVV10 (U = 2.3 eV on Co)", "starting_structure": "a measured one from the Crystallography Open Database", "before_relaxation": {"space_group": "R-3m", "cell": {"a": 3.543, "c": 17.431}, "sites": [["Co", "3a", 0, 0, 0], ["Cl", "6c", 0, 0, 0.25]]}}, "measured": ["Measured at an unlisted temperature: a = 3.543 Å and c = 17.431 Å (Zeitschrift für Kristallographie 88, 136, 1934; COD 1011293). Cells that old were often given in kX units, and so may be 0.2% too short. The relaxed volume is 0.8% smaller. In the measured cell, the relaxed fractional coordinates put every atom within 0.11 Å of its measured place."], "notes_on_the_results": {"notes": ["Relaxed CoCl₂: space group R-3m, 3 atoms in the primitive cell, 20.88 Å³ per atom, 3.44 g/cm³", "Neighbours: Co has 6 Cl at 2.45 Å [CoCl₆ octahedron, angles 87 to 93°]. Cl has 3 Co at 2.45 Å. The shortest Co–Co distance is 3.55 Å.", "The strongest bonds, judged by their lengths, form layers, and the shortest contact between those is Cl–Cl at 3.69 Å.", "DFT ends in this structure both from the starting structure and from a learned potential's guess.", "Formation energy: −1.060 eV per atom, from Co's fitted energy and Cl₂'s fitted energy.", "Magnetism: antiferromagnetic, with no net moment. Spins are parallel out to 3.55 Å, and opposed in all of the Co–Co pairs at 6.08 Å and in none at 6.16 Å. The spins form alternating (001) layers, 5.7 Å apart. The moments within atomic spheres, whose radii are about 0.4 of each atom's shortest bond and so grow with it, are Co ±2.67, Cl ±0.11 μB.", "This is the lowest state found from eight collinear starts. On the structure relaxed from parallel spins, rougher runs with fewer k-points give the states these energies in meV per Co, by the share of Co–Co pairs that are opposed: this order (none at 3.56 Å, all at 6.09 Å and none at 6.16 Å), −1.0; parallel, 0; 1/3 at 3.56 Å, 5/6 at 6.09 Å and 2/3 at 6.16 Å, +1.5; 2/3 at 3.56 Å, 1/3 at 6.09 Å and 1/3 at 6.16 Å, +4.7. With each relaxed and with the full k-points, this state lies 1.0 meV per Co below parallel spins. The list leaves out further states, from +5.1 up.", "Occupations of the d shells' natural orbitals, out of 1 for each spin, with U = 2.3 eV on Co: Co, majority 1.00 × 5 and minority 0.99 × 2, 0.14 × 2, 0.03.", "These electrons may settle in several states, and this is the lowest that a search found in this cell.", "Band gap (r²SCAN+U+rVV10): 3.16 eV, indirect. The least direct gap is 3.21 eV. That is in the zone of the magnetic cell, which is twice as large as the crystal's primitive cell and folds its bands."]}, "run_times": {"this_calculation": ["r²SCAN+U+rVV10 single point, 16 runs: from 3 s (3 atoms, 108 k-points, light settings) to 34 s (12 atoms, 32 k-points, spin-polarised, light settings) on 4 vCPUs (Intel Xeon), summing to 2.5 min.", "r²SCAN+U+rVV10 single point (12 atoms, 64 k-points, spin-polarised, light settings): 9 s on 16 vCPUs (Intel Xeon).", "r²SCAN+U+rVV10 search for the lowest filling of the orbitals, 3 runs (spin-polarised, light settings): from 4 s (6 atoms, 16 k-points) to 11 s (3 atoms, 32 k-points) on 4 vCPUs (Intel Xeon), summing to 23 s.", "r²SCAN+U+rVV10 relaxation, 3 runs (3 atoms, spin-polarised): from 21 s (108 k-points, 5 steps) to 45 s (196 k-points, 2 steps) on 4 vCPUs (Intel Xeon), summing to 1.8 min.", "r²SCAN+U+rVV10 relaxation, 2 runs (spin-polarised): 9 s (3 atoms, 784 k-points, 2 steps) and 25 s (6 atoms, 392 k-points, 5 steps) on 16 vCPUs (Intel Xeon).", "r²SCAN+U+rVV10 single point with band energies (6 atoms, 392 k-points, bands at 60 k-points, spin-polarised): 11 s on 16 vCPUs (Intel Xeon).", "r²SCAN+U+rVV10 single point with band energies (6 atoms, 392 k-points, bands at 21 k-points, spin-polarised): 14 s on 4 vCPUs (Intel Xeon).", "Together these used 34 vCPU-minutes."]}}